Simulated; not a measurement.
{"formula": "Cs3B6H12S4Br", "space_group": "P6_3mc", "property": "infrared spectrum", "method": {"name": "r²SCAN, from the harmonic vibrations at Γ and the Born charges", "program": "dft", "known_error": "In our tests of r²SCAN on 200 measured infrared and Raman lines of 41 crystals, half of the frequencies were within 1.6% and nine in ten within 7%, soft ones worst, but no intensity was compared with a measurement."}, "notes": ["By symmetry, the optical modes are 26E2, seen in Raman spectra alone; 16A1 + 25E1, seen in both Raman and infrared spectra; and 9A2 + 17B1 + 9B2, seen in neither.", "Only a few kinds of bond are examined in naming a mode's motion, so it may also stretch others.", "The lines are at their harmonic, transverse frequencies. Stability away from Γ wasn't calculated. Intensities are areas, averaged over directions and for a mole of the formula as it's written. A relative one has the largest as 100, and is null where symmetry forbids the line. Brackets give the direction of the field that is absorbed. Only the main shares of the kinetic energy are given.", "Harmonic stretches of bonds to H lie several per cent above the real ones.", "The remaining notes are on the crystal's structure and ground state.", "The gap in r²SCAN is typically 20 to 30% too narrow, by our tests."], "values": {"infrared_active_lines": 41, "strongest_line_cm-1": 1084, "its_intensity_km_per_mol": 1212, "total_intensity_km_per_mol": 6870, "highest_polar_longitudinal_frequency_cm-1": 2532, "lines": [{"frequency_cm-1": 40, "symmetry": "A2", "relative_intensity": null, "raman_active": false, "kinetic_energy": "Cs 100%"}, {"frequency_cm-1": 41, "symmetry": "E2", "relative_intensity": null, "raman_active": true, "kinetic_energy": "Cs 89%"}, {"frequency_cm-1": 41, "symmetry": "E1 (⊥ c)", "relative_intensity": 0, "raman_active": true, "kinetic_energy": "Cs 83%"}, {"frequency_cm-1": 43, "symmetry": "B2", "relative_intensity": null, "raman_active": false, "kinetic_energy": "Cs 97%"}, {"frequency_cm-1": 45, "symmetry": "E2", "relative_intensity": null, "raman_active": true, "kinetic_energy": "Cs 73%, Br 17%"}, {"frequency_cm-1": 47, "symmetry": "B1", "relative_intensity": null, "raman_active": false, "kinetic_energy": "Cs 85%, Br 15%"}, {"frequency_cm-1": 48, "symmetry": "E2", "relative_intensity": null, "raman_active": true, "kinetic_energy": "Cs 95%"}, {"frequency_cm-1": 49, "symmetry": "E1 (⊥ c)", "relative_intensity": 0, "raman_active": true, "kinetic_energy": "Cs 96%"}, {"frequency_cm-1": 58, "symmetry": "B1", "relative_intensity": null, "raman_active": false, "kinetic_energy": "Cs 73%, S 17%"}, {"frequency_cm-1": 59, "symmetry": "B2", "relative_intensity": null, "raman_active": false, "kinetic_energy": "S 57%, B 30%", "motion": "turns B₆H₁₂S₄ groups"}, {"frequency_cm-1": 63, "symmetry": "A1 (∥ c)", "relative_intensity": 0, "raman_active": true, "kinetic_energy": "Br 46%, Cs 33%"}, {"frequency_cm-1": 64, "symmetry": "E1 (⊥ c)", "relative_intensity": 10, "raman_active": true, "kinetic_energy": "S 39%, Cs 39%, B 18%", "motion": "shifts B₆H₁₂S₄ groups"}, {"frequency_cm-1": 65, "symmetry": "A1 (∥ c)", "relative_intensity": 0, "raman_active": true, "kinetic_energy": "Cs 67%, Br 15%"}, {"frequency_cm-1": 72, "symmetry": "E2", "relative_intensity": null, "raman_active": true, "kinetic_energy": "Br 39%, S 35%, B 18%"}, {"frequency_cm-1": 74, "symmetry": "E2", "relative_intensity": null, "raman_active": true, "kinetic_energy": "Br 41%, Cs 28%, S 20%"}, {"frequency_cm-1": 79, "symmetry": "A1 (∥ c)", "relative_intensity": 9, "raman_active": true, "kinetic_energy": "Cs 42%, Br 27%, S 20%"}, {"frequency_cm-1": 81, "symmetry": "E1 (⊥ c)", "relative_intensity": 5, "raman_active": true, "kinetic_energy": "Br 78%, Cs 19%"}, {"frequency_cm-1": 81, "symmetry": "B1", "relative_intensity": null, "raman_active": false, "kinetic_energy": "S 49%, Cs 26%, B 21%", "motion": "shifts B₆H₁₂S₄ groups"}, {"frequency_cm-1": 85, "symmetry": "E2", "relative_intensity": null, "raman_active": true, "kinetic_energy": "S 56%, B 27%", "motion": "turns B₆H₁₂S₄ groups"}, {"frequency_cm-1": 90, "symmetry": "B1", "relative_intensity": null, "raman_active": false, "kinetic_energy": "Br 84%, Cs 16%"}, {"frequency_cm-1": 97, "symmetry": "E1 (⊥ c)", "relative_intensity": 0, "raman_active": true, "kinetic_energy": "S 58%, B 28%", "motion": "turns B₆H₁₂S₄ groups"}, {"frequency_cm-1": 100, "symmetry": "A2", "relative_intensity": null, "raman_active": false, "kinetic_energy": "S 66%, B 27%", "motion": "turns B₆H₁₂S₄ groups"}, {"frequency_cm-1": 199, "symmetry": "E1 (⊥ c)", "relative_intensity": 0, "raman_active": true, "kinetic_energy": "B 51%, H 38%", "motion": "bends B₆H₁₂S₄ groups"}, {"frequency_cm-1": 203, "symmetry": "E2", "relative_intensity": null, "raman_active": true, "kinetic_energy": "B 49%, H 38%", "motion": "bends B₆H₁₂S₄ groups"}, {"frequency_cm-1": 211, "symmetry": "A2", "relative_intensity": null, "raman_active": false, "kinetic_energy": "B 56%, H 40%", "motion": "bends B₆H₁₂S₄ groups"}, {"frequency_cm-1": 221, "symmetry": "B2", "relative_intensity": null, "raman_active": false, "kinetic_energy": "B 52%, H 38%", "motion": "bends B₆H₁₂S₄ groups"}, {"frequency_cm-1": 222, "symmetry": "E1 (⊥ c)", "relative_intensity": 0, "raman_active": true, "kinetic_energy": "S 58%, B 31%", "motion": "bends B₆H₁₂S₄ groups"}, {"frequency_cm-1": 226, "symmetry": "E2", "relative_intensity": null, "raman_active": true, "kinetic_energy": "S 62%, B 30%", "motion": "bends B₆H₁₂S₄ groups"}, {"frequency_cm-1": 257, "symmetry": "E1 (⊥ c)", "relative_intensity": 2, "raman_active": true, "kinetic_energy": "S 44%, B 32%, H 24%", "motion": "bends B₆H₁₂S₄ groups"}, {"frequency_cm-1": 258, "symmetry": "A1 (∥ c)", "relative_intensity": 2, "raman_active": true, "kinetic_energy": "S 45%, B 31%, H 23%", "motion": "bends B₆H₁₂S₄ groups"}, {"frequency_cm-1": 260, "symmetry": "B1", "relative_intensity": null, "raman_active": false, "kinetic_energy": "S 41%, B 34%, H 25%", "motion": "bends B₆H₁₂S₄ groups"}, {"frequency_cm-1": 261, "symmetry": "E2", "relative_intensity": null, "raman_active": true, "kinetic_energy": "S 38%, B 36%, H 26%", "motion": "bends B₆H₁₂S₄ groups"}, {"frequency_cm-1": 314, "symmetry": "E2", "relative_intensity": null, "raman_active": true, "kinetic_energy": "S 54%, H 30%, B 16%", "motion": "bends B₆H₁₂S₄ groups"}, {"frequency_cm-1": 318, "symmetry": "E1 (⊥ c)", "relative_intensity": 0, "raman_active": true, "kinetic_energy": "S 53%, H 31%, B 16%", "motion": "bends B₆H₁₂S₄ groups"}, {"frequency_cm-1": 320, "symmetry": "B1", "relative_intensity": null, "raman_active": false, "kinetic_energy": "S 51%, H 32%, B 16%", "motion": "bends B₆H₁₂S₄ groups"}, {"frequency_cm-1": 323, "symmetry": "A1 (∥ c)", "relative_intensity": 0, "raman_active": true, "kinetic_energy": "S 49%, H 33%, B 17%", "motion": "bends B₆H₁₂S₄ groups"}, {"frequency_cm-1": 389, "symmetry": "A1 (∥ c)", "relative_intensity": 0, "raman_active": true, "kinetic_energy": "S 97%", "motion": "bends B₆H₁₂S₄ groups"}, {"frequency_cm-1": 390, "symmetry": "B1", "relative_intensity": null, "raman_active": false, "kinetic_energy": "S 97%", "motion": "bends B₆H₁₂S₄ groups"}, {"frequency_cm-1": 542, "symmetry": "B1", "relative_intensity": null, "raman_active": false, "kinetic_energy": "B 78%", "motion": "stretches B–S"}, {"frequency_cm-1": 544, "symmetry": "E1 (⊥ c)", "relative_intensity": 0, "raman_active": true, "kinetic_energy": "B 78%", "motion": "stretches B–S"}, {"frequency_cm-1": 545, "symmetry": "A1 (∥ c)", "relative_intensity": 0, "raman_active": true, "kinetic_energy": "B 78%", "motion": "stretches B–S"}, {"frequency_cm-1": 547, "symmetry": "E2", "relative_intensity": null, "raman_active": true, "kinetic_energy": "B 78%", "motion": "stretches B–S"}, {"frequency_cm-1": 566, "symmetry": "B1", "relative_intensity": null, "raman_active": false, "kinetic_energy": "B 85%", "motion": "stretches B–S symmetrically"}, {"frequency_cm-1": 567, "symmetry": "A1 (∥ c)", "relative_intensity": 0, "raman_active": true, "kinetic_energy": "B 84%", "motion": "stretches B–S symmetrically"}, {"frequency_cm-1": 587, "symmetry": "E2", "relative_intensity": null, "raman_active": true, "kinetic_energy": "B 59%, S 34%", "motion": "stretches B–S"}, {"frequency_cm-1": 588, "symmetry": "E1 (⊥ c)", "relative_intensity": 0, "raman_active": true, "kinetic_energy": "B 58%, S 34%", "motion": "stretches B–S"}, {"frequency_cm-1": 625, "symmetry": "E2", "relative_intensity": null, "raman_active": true, "kinetic_energy": "B 61%, H 22%, S 17%", "motion": "stretches B–S antisymmetrically"}, {"frequency_cm-1": 626, "symmetry": "B2", "relative_intensity": null, "raman_active": false, "kinetic_energy": "B 62%, H 19%, S 18%", "motion": "stretches B–S antisymmetrically"}, {"frequency_cm-1": 626, "symmetry": "A2", "relative_intensity": null, "raman_active": false, "kinetic_energy": "B 62%, H 20%, S 18%", "motion": "stretches B–S antisymmetrically"}, {"frequency_cm-1": 628, "symmetry": "E1 (⊥ c)", "relative_intensity": 0, "raman_active": true, "kinetic_energy": "B 62%, H 21%, S 17%", "motion": "stretches B–S antisymmetrically"}, {"frequency_cm-1": 630, "symmetry": "E1 (⊥ c)", "relative_intensity": 10, "raman_active": true, "kinetic_energy": "B 62%, S 23%", "motion": "stretches B–S"}, {"frequency_cm-1": 633, "symmetry": "A1 (∥ c)", "relative_intensity": 5, "raman_active": true, "kinetic_energy": "B 63%, S 22%", "motion": "stretches B–S"}, {"frequency_cm-1": 633, "symmetry": "E2", "relative_intensity": null, "raman_active": true, "kinetic_energy": "B 62%, S 23%", "motion": "stretches B–S"}, {"frequency_cm-1": 640, "symmetry": "B1", "relative_intensity": null, "raman_active": false, "kinetic_energy": "B 63%, S 23%", "motion": "stretches B–S"}, {"frequency_cm-1": 688, "symmetry": "E2", "relative_intensity": null, "raman_active": true, "kinetic_energy": "H 57%, B 33%", "motion": "bends B₆H₁₂S₄ groups"}, {"frequency_cm-1": 690, "symmetry": "A2", "relative_intensity": null, "raman_active": false, "kinetic_energy": "H 61%, B 31%", "motion": "bends B₆H₁₂S₄ groups"}, {"frequency_cm-1": 691, "symmetry": "E1 (⊥ c)", "relative_intensity": 0, "raman_active": true, "kinetic_energy": "H 57%, B 32%", "motion": "bends B₆H₁₂S₄ groups"}, {"frequency_cm-1": 692, "symmetry": "B2", "relative_intensity": null, "raman_active": false, "kinetic_energy": "H 61%, B 31%", "motion": "bends B₆H₁₂S₄ groups"}, {"frequency_cm-1": 775, "symmetry": "B1", "relative_intensity": null, "raman_active": false, "kinetic_energy": "H 52%, B 39%", "motion": "bends B₆H₁₂S₄ groups"}, {"frequency_cm-1": 775, "symmetry": "A1 (∥ c)", "relative_intensity": 0, "raman_active": true, "kinetic_energy": "H 52%, B 39%", "motion": "bends B₆H₁₂S₄ groups"}, {"frequency_cm-1": 783, "symmetry": "E1 (⊥ c)", "relative_intensity": 1, "raman_active": true, "kinetic_energy": "H 53%, B 38%", "motion": "bends B₆H₁₂S₄ groups"}, {"frequency_cm-1": 783, "symmetry": "E2", "relative_intensity": null, "raman_active": true, "kinetic_energy": "H 54%, B 38%", "motion": "bends B₆H₁₂S₄ groups"}, {"frequency_cm-1": 911, "symmetry": "A2", "relative_intensity": null, "raman_active": false, "kinetic_energy": "H 100%", "motion": "bends B₆H₁₂S₄ groups"}, {"frequency_cm-1": 917, "symmetry": "B2", "relative_intensity": null, "raman_active": false, "kinetic_energy": "H 100%", "motion": "bends B₆H₁₂S₄ groups"}, {"frequency_cm-1": 958, "symmetry": "B2", "relative_intensity": null, "raman_active": false, "kinetic_energy": "H 94%", "motion": "bends B₆H₁₂S₄ groups"}, {"frequency_cm-1": 964, "symmetry": "E1 (⊥ c)", "relative_intensity": 0, "raman_active": true, "kinetic_energy": "H 94%", "motion": "bends B₆H₁₂S₄ groups"}, {"frequency_cm-1": 964, "symmetry": "A2", "relative_intensity": null, "raman_active": false, "kinetic_energy": "H 94%", "motion": "bends B₆H₁₂S₄ groups"}, {"frequency_cm-1": 965, "symmetry": "E2", "relative_intensity": null, "raman_active": true, "kinetic_energy": "H 94%", "motion": "bends B₆H₁₂S₄ groups"}, {"frequency_cm-1": 1009, "symmetry": "E1 (⊥ c)", "relative_intensity": 0, "raman_active": true, "kinetic_energy": "H 97%", "motion": "bends B₆H₁₂S₄ groups"}, {"frequency_cm-1": 1010, "symmetry": "E2", "relative_intensity": null, "raman_active": true, "kinetic_energy": "H 97%", "motion": "bends B₆H₁₂S₄ groups"}, {"frequency_cm-1": 1032, "symmetry": "E2", "relative_intensity": null, "raman_active": true, "kinetic_energy": "H 89%", "motion": "bends B₆H₁₂S₄ groups"}, {"frequency_cm-1": 1036, "symmetry": "E1 (⊥ c)", "relative_intensity": 0, "raman_active": true, "kinetic_energy": "H 89%", "motion": "bends B₆H₁₂S₄ groups"}, {"frequency_cm-1": 1036, "symmetry": "B2", "relative_intensity": null, "raman_active": false, "kinetic_energy": "H 89%", "motion": "bends B₆H₁₂S₄ groups"}, {"frequency_cm-1": 1036, "symmetry": "A2", "relative_intensity": null, "raman_active": false, "kinetic_energy": "H 89%", "motion": "bends B₆H₁₂S₄ groups"}, {"frequency_cm-1": 1084, "symmetry": "E1 (⊥ c)", "relative_intensity": 100, "raman_active": true, "kinetic_energy": "H 84%, B 15%", "motion": "bends B₆H₁₂S₄ groups"}, {"frequency_cm-1": 1088, "symmetry": "E2", "relative_intensity": null, "raman_active": true, "kinetic_energy": "H 84%, B 15%", "motion": "bends B₆H₁₂S₄ groups"}, {"frequency_cm-1": 1092, "symmetry": "A1 (∥ c)", "relative_intensity": 35, "raman_active": true, "kinetic_energy": "H 84%, B 16%", "motion": "bends B₆H₁₂S₄ groups"}, {"frequency_cm-1": 1097, "symmetry": "B1", "relative_intensity": null, "raman_active": false, "kinetic_energy": "H 84%, B 16%", "motion": "bends B₆H₁₂S₄ groups"}, {"frequency_cm-1": 1107, "symmetry": "E2", "relative_intensity": null, "raman_active": true, "kinetic_energy": "H 91%", "motion": "bends B₆H₁₂S₄ groups"}, {"frequency_cm-1": 1107, "symmetry": "E1 (⊥ c)", "relative_intensity": 1, "raman_active": true, "kinetic_energy": "H 91%", "motion": "bends B₆H₁₂S₄ groups"}, {"frequency_cm-1": 1112, "symmetry": "B1", "relative_intensity": null, "raman_active": false, "kinetic_energy": "H 90%", "motion": "bends B₆H₁₂S₄ groups"}, {"frequency_cm-1": 1115, "symmetry": "A1 (∥ c)", "relative_intensity": 0, "raman_active": true, "kinetic_energy": "H 90%", "motion": "bends B₆H₁₂S₄ groups"}, {"frequency_cm-1": 1143, "symmetry": "A1 (∥ c)", "relative_intensity": 15, "raman_active": true, "kinetic_energy": "H 92%", "motion": "bends B₆H₁₂S₄ groups"}, {"frequency_cm-1": 1147, "symmetry": "E2", "relative_intensity": null, "raman_active": true, "kinetic_energy": "H 90%", "motion": "bends B₆H₁₂S₄ groups"}, {"frequency_cm-1": 1148, "symmetry": "E1 (⊥ c)", "relative_intensity": 0, "raman_active": true, "kinetic_energy": "H 90%", "motion": "bends B₆H₁₂S₄ groups"}, {"frequency_cm-1": 1148, "symmetry": "B1", "relative_intensity": null, "raman_active": false, "kinetic_energy": "H 92%", "motion": "bends B₆H₁₂S₄ groups"}, {"frequency_cm-1": 2442, "symmetry": "E1 (⊥ c)", "relative_intensity": 79, "raman_active": true, "kinetic_energy": "H 95%", "motion": "stretches B–H symmetrically"}, {"frequency_cm-1": 2444, "symmetry": "E2", "relative_intensity": null, "raman_active": true, "kinetic_energy": "H 95%", "motion": "stretches B–H symmetrically"}, {"frequency_cm-1": 2451, "symmetry": "A1 (∥ c)", "relative_intensity": 65, "raman_active": true, "kinetic_energy": "H 95%", "motion": "stretches B–H symmetrically"}, {"frequency_cm-1": 2455, "symmetry": "B1", "relative_intensity": null, "raman_active": false, "kinetic_energy": "H 95%", "motion": "stretches B–H symmetrically"}, {"frequency_cm-1": 2470, "symmetry": "E2", "relative_intensity": null, "raman_active": true, "kinetic_energy": "H 95%", "motion": "stretches B–H symmetrically"}, {"frequency_cm-1": 2471, "symmetry": "E1 (⊥ c)", "relative_intensity": 78, "raman_active": true, "kinetic_energy": "H 95%", "motion": "stretches B–H symmetrically"}, {"frequency_cm-1": 2481, "symmetry": "B1", "relative_intensity": null, "raman_active": false, "kinetic_energy": "H 95%", "motion": "stretches B–H symmetrically"}, {"frequency_cm-1": 2482, "symmetry": "A1 (∥ c)", "relative_intensity": 6, "raman_active": true, "kinetic_energy": "H 95%", "motion": "stretches B–H symmetrically"}, {"frequency_cm-1": 2494, "symmetry": "E2", "relative_intensity": null, "raman_active": true, "kinetic_energy": "H 89%", "motion": "stretches B–H antisymmetrically"}, {"frequency_cm-1": 2497, "symmetry": "A1 (∥ c)", "relative_intensity": 52, "raman_active": true, "kinetic_energy": "H 89%", "motion": "stretches B–H antisymmetrically"}, {"frequency_cm-1": 2502, "symmetry": "E1 (⊥ c)", "relative_intensity": 24, "raman_active": true, "kinetic_energy": "H 89%", "motion": "stretches B–H antisymmetrically"}, {"frequency_cm-1": 2510, "symmetry": "B1", "relative_intensity": null, "raman_active": false, "kinetic_energy": "H 89%", "motion": "stretches B–H antisymmetrically"}, {"frequency_cm-1": 2525, "symmetry": "B2", "relative_intensity": null, "raman_active": false, "kinetic_energy": "H 89%", "motion": "stretches B–H antisymmetrically"}, {"frequency_cm-1": 2525, "symmetry": "A2", "relative_intensity": null, "raman_active": false, "kinetic_energy": "H 89%", "motion": "stretches B–H antisymmetrically"}, {"frequency_cm-1": 2528, "symmetry": "E1 (⊥ c)", "relative_intensity": 63, "raman_active": true, "kinetic_energy": "H 89%", "motion": "stretches B–H antisymmetrically"}, {"frequency_cm-1": 2529, "symmetry": "E2", "relative_intensity": null, "raman_active": true, "kinetic_energy": "H 89%", "motion": "stretches B–H antisymmetrically"}]}, "structure": {"cell": {"a": 10.479, "c": 8.735}, "sites": [["Cs", "6c", 0.159, 0.841, 0], ["B", "6c", 0.2349, 0.7651, 0.3727], ["B", "6c", 0.432, 0.568, 0.662], ["H", "6c", 0.4297, 0.5703, 0.8003], ["H", "6c", 0.4939, 0.5061, 0.6113], ["H", "12d", 0.1089, 0.4107, 0.329], ["S", "2b", "1/3", "2/3", 0.2904], ["S", "6c", 0.2311, 0.7689, 0.5925], ["Br", "2a", 0, 0, 0.2528]], "relaxed_in": "r²SCAN", "starting_structure": "a calculated one from the Materials Project"}, "ground_state": {"method": "r²SCAN", "program": "dft", "energy_above_hull_meV_per_atom": 0, "magnetic_order": "none"}, "notes_on_the_results": {"notes": ["The Born charges, as means over directions and each element's atoms, are 1.38 for Cs, 0.64 for B, −0.34 for H, −0.64 for S and −1.29 for Br. A line's dipole needn't follow from the mean Born charges, since their principal values run from 0.14 to 0.99 for B and from −0.65 to −0.12 for H."]}, "run_times": {"this_property": ["r²SCAN DFPT Γ-point phonons, permittivity and Born charges with their ground state (52 atoms, 3×3×3 k-mesh, further k-points of its own for the field's response): 3.8 min on 16 vCPUs (Intel Xeon)."]}}